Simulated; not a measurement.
{"property": "hyperfine couplings of a paramagnetic defect, as ESR and ENDOR would see them", "host": "wurtzite AlN", "formula": "AlN", "defect": "B on a site of Al next to Y on a site of Al", "symbol": "B_Al–Y_Al", "charge": 1, "spin_S": "1/2", "method": "Every coupling is calculated by DFT, and not measured, in the plane-wave PAW program VASP 6.6.1 (a patched build), with the tensors as in Szász, Hornos, Marsman and Gali (Phys. Rev. B 88, 075202). Each is under its method's name: the screened hybrid HSE06; DD-PBE0, an unscreened hybrid with a share of 1/ε∞ = 0.236 of exact exchange (with ε∞ from r²SCAN in our DFT code); the meta-GGA r²SCAN; or the GGA PBEsol. With less exact exchange a trapped carrier tends to spread further. The cell has 160 sites, on r²SCAN's lattice from our DFT code, with the Γ point alone, a cutoff of 400 eV and the PAW files Al_GW, B, N and Y_sv. The starting structure and the spin came from an earlier search over sites, shapes and spins, in r²SCAN and HSE06 in our DFT code. HSE06 relaxed it at that spin, aiming at forces under 0.05 eV/Å. Each method was then made self-consistent at that one structure and spin, from HSE06's orbitals. To show the one k-point's error, which is probably smaller in the hybrids, PBEsol was also run on a 2×2×2 Monkhorst–Pack mesh. The contact term includes VASP's perturbative term for the core's polarisation at B and N, which VASP finds with a GGA's potential in every method. It leaves out the frozen core's polarisation at Al and Y. The calculation is scalar-relativistic, with no spin–orbit coupling, and so has no g shift and no orbital term. It has no vibrations either. Nuclear spins, moments and abundances are from EasySpin's table, after Stone (IAEA INDC(NDS)-0658 and 0650).", "lab_check": "For nuclei other than transition-metal guests' own, the method passed its check against 73 measured couplings of 45 centres: HSE06's median error in a coupling's size was 7%, with 65 within 30%. DD-PBE0's was 7%, r²SCAN's 10% and PBEsol's 19%. HSE06's median error in 16 measured quadrupole couplings' sizes was 8%, and 58 of 71 centres had the point group of their source's model. Signs weren't checked, and many of the measured values were read from abstracts or from others' tables. Another 8 measured centres have no finished calculation.", "known_error": "In tests in HSE06 on a few centres, the largest coupling of the atom with the most spin changed by up to 7% in a cell twice as large (5 centres, in SiC, AlN, Si₃N₄ and HfO₂), by up to 3% with a higher cutoff and finer grids (9 centres), and by under 1% when relaxed further (10). In the first two of those tests, weaker couplings changed by up to 11% and 6%. All of those were at the Γ point. For five more centres in smaller cells of InGaZnO₄, In₂O₃ and ZnO, three of them at a mean-value point, the higher cutoff and finer grids changed none by over 4%. In narrower gaps the spin reaches further, and the errors are larger: for Se⁺ in Si, in PBEsol, 512 sites on a mesh changed the nearest Si's coupling by about 20%, and a weaker one by over a factor of two. Each PAW file was tested on a few small radicals or free ions, against all-electron X2C in PySCF in the same functional, with the coupling's operator by our own code. Each isotope below has VASP's error in a for the worst test with s-like spin, and for the worst with pure p or d spin, whose a comes from polarisation alone, where there was such a test. Those errors are percentages of the all-electron HSE06 value, and a positive one lies on the side away from zero. With p or d spin, much of r²SCAN's and PBEsol's difference from HSE06 in a is this error in the core's treatment, so b and the atoms' spins compare the functionals more fairly. The field gradients weren't tested in that way. Quadrupole couplings of B, Zn, Ga, Ge and In may be somewhat off. Searching 61 defects again, with three times the random moves, found a lower state at 7 of their 183 stable charges (4%).", "definitions": "Couplings are for H = S·A·I, with the state's whole spin S, and include the sign of the isotope's magnetic moment. The isotropic part a is the contact term. The axial part b is half of the dipolar principal value of largest size, so an axial tensor has a + 2b along its axis and a − b across it. At g = 2, 28.0 MHz splits a line by 1 mT. Vzz is the electric field gradient's principal value of largest size, and η is |Vxx − Vyy|/|Vzz|. In the methods other than HSE06, b and Vzz are from the principal values whose axes lie nearest to HSE06's. An atom's spin is the net spin, in electrons, of all the space that is nearer to it than to any other atom, so a vacancy's is shared among its neighbours. The parts by angular momentum are those within its PAW sphere, which misses much of a diffuse orbital and can take in some of a neighbour's. Places are in Å from the defect's middle. They and the axes are in the Cartesian frame of the primitive cell below. A small v is a vacancy.", "notes": ["The quadrupole coupling of Al may be somewhat too small, through its PAW file."], "structure_in_HSE06": {"in_words": "One Y lies on a 4-fold site of Al, with 5 N at 2.15 to 2.96 Å. One B lies 0.65 Å from a 4-fold site of Al, with 3 N at 1.46 to 1.53 Å. Those two atoms are 3.19 Å apart.", "atoms_as_element_x_y_z_spin": ["Y -1.00 0.58 1.10 0.00", "B 1.00 -0.58 -1.10 0.00", "N 0.80 -0.47 0.35 0.02", "N 1.89 0.46 -1.77 0.01", "N 0.56 -1.88 -1.77 0.01", "N -2.85 -0.38 0.60 0.00", "N -1.10 2.67 0.60 0.00", "N -1.09 0.63 3.31 0.00", "Al 3.61 -0.30 -1.22 0.00", "Al 2.08 -2.98 -1.22 0.00", "N -1.35 0.79 -1.83 0.82"]}, "spin_on_all_atoms_by_element": {"HSE06": {"Al": 0.01, "B": 0.0, "N": 0.99, "Y": 0.0}, "DD-PBE0": {"Al": 0.01, "B": 0.0, "N": 0.99, "Y": 0.0}, "r²SCAN": {"Al": 0.0, "B": 0.0, "N": 1.0, "Y": 0.0}, "PBEsol": {"Al": 0.02, "B": 0.0, "N": 0.98, "Y": 0.0}, "PBEsol on the mesh": {"Al": 0.02, "B": 0.0, "N": 0.97, "Y": 0.0}}, "isotopes": {"¹¹B": {"I": "3/2", "γ/2π_MHz/T": 13.663, "Q_barn": 0.04059, "natural_abundance_percent": 80.1, "tests_on_radicals": {"with s-like spin": {"all_electron_a_in_HSE06_MHz": 375, "VASP's_error_percent": {"HSE06": 1, "r²SCAN": 2, "PBEsol": 4}}, "with pure p spin": {"all_electron_a_in_HSE06_MHz": -22.0, "VASP's_error_percent": {"HSE06": 99, "r²SCAN": -81, "PBEsol": 5}}, "VASP's_error_in_b_in_HSE06_percent": 2}}, "⁸⁹Y": {"I": "1/2", "γ/2π_MHz/T": -2.095, "natural_abundance_percent": 100.0, "tests_on_radicals": {"with pure d spin": "none", "with s-like spin": {"all_electron_a_in_HSE06_MHz": -782, "VASP's_error_percent": {"HSE06": 3, "r²SCAN": 4, "PBEsol": 3}}, "VASP's_error_in_b_in_HSE06_percent": 8}}, "¹⁴N": {"I": "1", "γ/2π_MHz/T": 3.078, "Q_barn": 0.02044, "natural_abundance_percent": 99.632, "tests_on_radicals": {"with s-like spin": {"all_electron_a_in_HSE06_MHz": 127, "VASP's_error_percent": {"HSE06": 2, "r²SCAN": 13, "PBEsol": 5}}, "with pure p spin": {"all_electron_a_in_HSE06_MHz": 26.2, "VASP's_error_percent": {"HSE06": 6, "r²SCAN": 67, "PBEsol": 22}}, "VASP's_error_in_b_in_HSE06_percent": 3}}, "²⁷Al": {"I": "5/2", "γ/2π_MHz/T": 11.103, "Q_barn": 0.1466, "natural_abundance_percent": 100.0, "tests_on_radicals": {"with s-like spin": {"all_electron_a_in_HSE06_MHz": 640, "VASP's_error_percent": {"HSE06": -1, "r²SCAN": -5, "PBEsol": 0}}, "with pure p spin": {"all_electron_a_in_HSE06_MHz": -118, "VASP's_error_percent": {"HSE06": 4, "r²SCAN": 11, "PBEsol": -4}}, "VASP's_error_in_b_in_HSE06_percent": 0}}}, "about_the_shells": "No symmetry was imposed on the runs. The approximate point group has those of the crystal's operations that keep the nearby atoms within 0.07 Å (0.2 Å in a flexible network, if its bonds match), and the main spins and their couplings within 15%, in HSE06 or on a mesh if one was run. Spins and tensors are averaged over it, since the supercell and its k-point often have less symmetry than the defect. Where they split like nuclei by more than that, the group found is too low. A shell is the nuclei of one element that lie about as far from the defect's middle and whose principal values match within about 5% of the largest, by symmetry or by chance. Its values are their mean, and its place, neighbours and axis are those of one of them. Only the defect's own atoms, those with the most spin and the most strongly coupled are given, and none that lies nearly as close to the defect's image in the next cell. The values are for one frozen structure, whose spin can be gathered on fewer atoms than ESR finds. A real centre that hops or tunnels between like distortions shows their average, and one on another of the host's sites may differ.", "approximate_point_group": "Cs", "shells": [{"nucleus": "¹¹B", "count": 1, "role": "the defect's own", "place_Å": "1.00 -0.58 -1.10", "from_the_nearest_atom_with_the_most_spin_Å": 2.82, "neighbours": "3 N at 1.46 to 1.53 Å", "spin_on_each_atom": {"HSE06": 0.0, "DD-PBE0": 0.0, "r²SCAN": -0.002, "PBEsol": 0.003, "PBEsol on the mesh": 0.002}, "spin_in_its_sphere_in_HSE06": {"p": -0.004}, "isotropic_a_MHz": {"HSE06": 1.1, "DD-PBE0": 1.15, "r²SCAN": 0.96, "PBEsol": 2.18, "PBEsol on the mesh": 1.32}, "core's_part_of_a_in_HSE06_MHz": 0.79, "axial_b_MHz": {"HSE06": 0.64, "DD-PBE0": 0.63, "r²SCAN": 0.5, "PBEsol": 0.59, "PBEsol on the mesh": 0.59}, "principal_values_in_HSE06_MHz": [2.37, 0.48, 0.44], "axis_of_b_in_HSE06": "0.84 -0.49 0.23", "quadrupole_coupling_eQVzz/h_MHz": {"HSE06": 3.57, "DD-PBE0": 3.56, "r²SCAN": 3.54, "PBEsol": 3.28, "PBEsol on the mesh": 3.28}, "η_in_HSE06": 0.12}, {"nucleus": "⁸⁹Y", "count": 1, "role": "the defect's own", "place_Å": "-1.00 0.58 1.10", "from_the_nearest_atom_with_the_most_spin_Å": 2.96, "neighbours": "5 N at 2.15 to 2.96 Å", "spin_on_each_atom": {"HSE06": 0.0, "DD-PBE0": 0.0, "r²SCAN": 0.0, "PBEsol": 0.001, "PBEsol on the mesh": 0.001}, "spin_in_its_sphere_in_HSE06": {"p": 0.001, "d": -0.001, "f": 0.001}, "isotropic_a_MHz": {"HSE06": 1.21, "DD-PBE0": 1.21, "r²SCAN": 0.99, "PBEsol": 0.92, "PBEsol on the mesh": 0.74}, "axial_b_MHz": {"HSE06": -0.47, "DD-PBE0": -0.47, "r²SCAN": -0.54, "PBEsol": -0.71, "PBEsol on the mesh": -0.69}, "principal_values_in_HSE06_MHz": [1.7, 1.65, 0.28], "axis_of_b_in_HSE06": "0.44 -0.25 0.86"}, {"nucleus": "¹⁴N", "count": 1, "role": "the one with the most spin in HSE06", "place_Å": "-1.35 0.79 -1.83", "neighbours": "3 Al at 1.91 to 1.94 Å and 1 Y at 2.96 Å", "spin_on_each_atom": {"HSE06": 0.816, "DD-PBE0": 0.813, "r²SCAN": 0.783, "PBEsol": 0.677, "PBEsol on the mesh": 0.679}, "spin_in_its_sphere_in_HSE06": {"s": 0.019, "p": 0.511}, "isotropic_a_MHz": {"HSE06": 25.3, "DD-PBE0": 24.7, "r²SCAN": 47.6, "PBEsol": 18.0, "PBEsol on the mesh": 18.1}, "core's_part_of_a_in_HSE06_MHz": -36.7, "axial_b_MHz": {"HSE06": 36.8, "DD-PBE0": 36.8, "r²SCAN": 36.0, "PBEsol": 30.5, "PBEsol on the mesh": 30.5}, "principal_values_in_HSE06_MHz": [98.9, -11.7, -11.4], "axis_of_b_in_HSE06": "0.83 -0.48 0.27", "quadrupole_coupling_eQVzz/h_MHz": {"HSE06": 5.58, "DD-PBE0": 5.57, "r²SCAN": 5.34, "PBEsol": 4.59, "PBEsol on the mesh": 4.63}, "η_in_HSE06": 0.08}, {"nucleus": "²⁷Al", "count": 2, "place_Å": "-1.13 2.59 -1.25", "from_the_nearest_atom_with_the_most_spin_Å": 1.91, "neighbours": "4 N at 1.85 to 1.91 Å", "spin_on_each_atom": {"HSE06": 0.0, "DD-PBE0": 0.0, "r²SCAN": -0.002, "PBEsol": 0.002, "PBEsol on the mesh": 0.002}, "spin_in_its_sphere_in_HSE06": {"s": -0.003, "p": -0.004, "d": 0.005}, "isotropic_a_MHz": {"HSE06": -25.7, "DD-PBE0": -25.6, "r²SCAN": -26.3, "PBEsol": -21.5, "PBEsol on the mesh": -21.3}, "axial_b_MHz": {"HSE06": 1.47, "DD-PBE0": 1.47, "r²SCAN": 1.15, "PBEsol": 1.04, "PBEsol on the mesh": 1.05}, "principal_values_in_HSE06_MHz": [-27.6, -26.8, -22.8], "axis_of_b_in_HSE06": "0.24 0.92 0.32", "quadrupole_coupling_eQVzz/h_MHz": {"HSE06": 5.18, "DD-PBE0": 5.18, "r²SCAN": 4.69, "PBEsol": 4.27, "PBEsol on the mesh": 4.25}, "η_in_HSE06": 0.95}, {"nucleus": "²⁷Al", "count": 1, "place_Å": "-1.13 0.65 -3.75", "from_the_nearest_atom_with_the_most_spin_Å": 1.94, "neighbours": "4 N at 1.87 to 1.94 Å", "spin_on_each_atom": {"HSE06": 0.0, "DD-PBE0": 0.001, "r²SCAN": -0.002, "PBEsol": 0.002, "PBEsol on the mesh": 0.002}, "spin_in_its_sphere_in_HSE06": {"s": -0.003, "p": -0.005, "d": 0.003}, "isotropic_a_MHz": {"HSE06": -22.9, "DD-PBE0": -22.7, "r²SCAN": -23.4, "PBEsol": -19.0, "PBEsol on the mesh": -19.1}, "axial_b_MHz": {"HSE06": 0.9, "DD-PBE0": 0.9, "r²SCAN": 0.75, "PBEsol": 0.77, "PBEsol on the mesh": 0.8}, "principal_values_in_HSE06_MHz": [-24.1, -23.5, -21.1], "axis_of_b_in_HSE06": "-0.42 0.24 0.87", "quadrupole_coupling_eQVzz/h_MHz": {"HSE06": 6.69, "DD-PBE0": 6.69, "r²SCAN": 6.25, "PBEsol": 5.86, "PBEsol on the mesh": 5.85}, "η_in_HSE06": 0.02}, {"nucleus": "¹⁴N", "count": 2, "place_Å": "-2.70 3.37 -1.86", "from_the_nearest_atom_with_the_most_spin_Å": 2.92, "neighbours": "4 Al at 1.86 to 1.89 Å", "spin_on_each_atom": {"HSE06": 0.044, "DD-PBE0": 0.045, "r²SCAN": 0.051, "PBEsol": 0.062, "PBEsol on the mesh": 0.06}, "spin_in_its_sphere_in_HSE06": {"s": 0.002, "p": 0.033}, "isotropic_a_MHz": {"HSE06": 3.5, "DD-PBE0": 3.43, "r²SCAN": 4.5, "PBEsol": 2.23, "PBEsol on the mesh": 2.32}, "core's_part_of_a_in_HSE06_MHz": -2.44, "axial_b_MHz": {"HSE06": 2.6, "DD-PBE0": 2.62, "r²SCAN": 2.95, "PBEsol": 3.32, "PBEsol on the mesh": 3.2}, "principal_values_in_HSE06_MHz": [8.69, 0.9, 0.89], "axis_of_b_in_HSE06": "-0.45 0.89 -0.04", "quadrupole_coupling_eQVzz/h_MHz": {"HSE06": -0.22, "DD-PBE0": -0.22, "r²SCAN": -0.23, "PBEsol": -0.23, "PBEsol on the mesh": -0.23}, "η_in_HSE06": 0.71}, {"nucleus": "²⁷Al", "count": 2, "place_Å": "-2.67 5.16 -1.22", "from_the_nearest_atom_with_the_most_spin_Å": 4.61, "neighbours": "4 N at 1.87 to 1.89 Å", "spin_on_each_atom": {"HSE06": 0.004, "DD-PBE0": 0.004, "r²SCAN": 0.004, "PBEsol": 0.005, "PBEsol on the mesh": 0.005}, "spin_in_its_sphere_in_HSE06": {"p": 0.002, "d": 0.001}, "isotropic_a_MHz": {"HSE06": 3.3, "DD-PBE0": 3.44, "r²SCAN": 4.06, "PBEsol": 3.23, "PBEsol on the mesh": 3.68}, "axial_b_MHz": {"HSE06": 1.17, "DD-PBE0": 1.18, "r²SCAN": 1.3, "PBEsol": 1.45, "PBEsol on the mesh": 1.46}, "principal_values_in_HSE06_MHz": [5.64, 2.15, 2.12], "axis_of_b_in_HSE06": "0.01 0.94 0.34", "quadrupole_coupling_eQVzz/h_MHz": {"HSE06": -1.48, "DD-PBE0": -1.48, "r²SCAN": -1.46, "PBEsol": -1.48, "PBEsol on the mesh": -1.43}, "η_in_HSE06": 0.45}, {"nucleus": "¹⁴N", "count": 1, "place_Å": "0.80 -0.47 0.35", "from_the_nearest_atom_with_the_most_spin_Å": 3.31, "neighbours": "1 B at 1.46 Å, 2 Al at 1.91 to 1.92 Å and 1 Y at 2.22 Å", "spin_on_each_atom": {"HSE06": 0.019, "DD-PBE0": 0.019, "r²SCAN": 0.022, "PBEsol": 0.026, "PBEsol on the mesh": 0.029}, "spin_in_its_sphere_in_HSE06": {"s": 0.001, "p": 0.014}, "isotropic_a_MHz": {"HSE06": 0.94, "DD-PBE0": 0.9, "r²SCAN": 1.37, "PBEsol": 0.63, "PBEsol on the mesh": 0.75}, "core's_part_of_a_in_HSE06_MHz": -1.05, "axial_b_MHz": {"HSE06": 1.15, "DD-PBE0": 1.17, "r²SCAN": 1.35, "PBEsol": 1.43, "PBEsol on the mesh": 1.6}, "principal_values_in_HSE06_MHz": [3.25, -0.23, -0.2], "axis_of_b_in_HSE06": "0.79 -0.46 0.41", "quadrupole_coupling_eQVzz/h_MHz": {"HSE06": 1.06, "DD-PBE0": 1.07, "r²SCAN": 1.1, "PBEsol": 0.93, "PBEsol on the mesh": 0.92}, "η_in_HSE06": 0.09}], "agreement_between_methods": {"about": "Each is against HSE06. The overlap is 1 − Σ|s − s′|/Σ(|s| + |s′|) over all atoms, and is 1 where their spins are the same. The counts and the mean are over the shells above that have a principal value of 5 MHz or more in HSE06, and the mean is of the changes' sizes, in the principal value whose axis lies nearest to that of HSE06's largest. DD-PBE0 has nearly HSE06's share of exact exchange in this host, so their agreement is little test.", "DD-PBE0": {"overlap_of_the_atoms'_spins": 1.0, "shells_with_the_same_sign_of_a": "5 of 5", "same_strongest_shell": true, "mean_change_in_the_largest_principal_value_percent": 1}, "r²SCAN": {"overlap_of_the_atoms'_spins": 0.96, "shells_with_the_same_sign_of_a": "5 of 5", "same_strongest_shell": true, "mean_change_in_the_largest_principal_value_percent": 12}, "PBEsol": {"overlap_of_the_atoms'_spins": 0.86, "shells_with_the_same_sign_of_a": "5 of 5", "same_strongest_shell": true, "mean_change_in_the_largest_principal_value_percent": 13}}, "host_crystal": {"space_group": "P6_3mc", "primitive_cell_Å": ["3.1071 0.0000 0.0000", "-1.5536 2.6908 0.0000", "0.0000 0.0000 4.9789"], "supercell_matrix": [[-4, 0, 0], [1, -2, 2], [2, 5, 0]], "nearest_image_Å": 12.4}, "run_times": ["a rough start in PBEsol or PBEsol+U, an HSE06 relaxation, and the couplings in HSE06 and then in the three other methods, and in PBEsol on a mesh, in VASP (160 atoms): 2,604 s on 16 vCPUs (Intel Xeon)."]}